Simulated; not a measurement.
{"formula": "NbPt2Cu", "space_group": "P4/mmm", "property": "relaxed structure and formation energy", "method": {"name": "r²SCAN", "program": "our DFT code", "known_error": "On alloys and other crystals with few anions or none in our tests, it missed measured formation enthalpies by 0.05 eV per atom and volumes by 1.5% on average. Its competing phases and elements may have used any of our builds. Put on one zero, their energies agreed within 0.13 meV per atom in nine of ten, but about one magnetic run in fifty ended in another state."}, "notes": ["A learned potential took the relaxation's first steps, and DFT finished it. No distortion of lower symmetry was looked for, except any that an order of spins or orbitals brings, so the crystal may be unstable against one.", "The values with spin–orbit coupling rest on a further run, with no atom moved. All the others leave it out. In our tests on six compounds, our DFT code and VASP differed by 0.01 eV per atom on average in the coupling's effect on the formation energy.", "The hull is built from a list of measured and predicted phases of these elements, in the same method. Most of those were relaxed by a learned potential and then loosely by DFT, which in a few left the potential's cell as it was.", "In our tests the cohesive energies of 22 transition metals missed by 0.4 eV per atom on average, and a compound carries its elements' errors in proportion.", "The states at the Fermi level are averaged over about 0.1 eV.", "The formation energy is relative to bcc Nb, fcc Pt and fcc Cu."], "values": {"formation_energy_eV_per_atom": -0.507, "energy_above_hull_meV_per_atom": 98, "cohesive_energy_eV_per_atom": 5.93, "band_gap_eV": 0.0, "states_at_fermi_level_per_eV_per_atom": 0.63, "unenhanced_sommerfeld_coefficient_mJ_per_K2_per_mol_of_atoms": 1.48, "density_g_per_cm3": 15.3, "volume_Å3_per_atom": 14.83, "magnetic_order": "none", "list_of_orders": [{"order": "parallel spins", "energy_meV_per_magnetic_atom": -2.2}, {"order": "no moments", "energy_meV_per_magnetic_atom": 0}], "formation_energy_with_spin_orbit_eV_per_atom": -0.495, "band_gap_with_spin_orbit_eV": 0.0, "states_at_fermi_level_with_spin_orbit_per_eV_per_atom": 0.59, "dimensions_of_bonding": 3, "is_polar": false, "nearest_neighbours_Å": {"Pt–Cu": 2.66, "Nb–Pt": 2.79}, "neighbours": {"Nb": "8 Pt at 2.79 Å and 4 Nb at 2.84 Å [cuboctahedron]", "Pt": "4 Cu at 2.66 Å, 4 Nb at 2.79 Å and 4 Pt at 2.84 Å [cuboctahedron]", "Cu": "8 Pt at 2.66 Å and 4 Cu at 2.84 Å [cuboctahedron]"}, "shortest_distances_of_other_pairs_Å": {"Nb–Cu": 3.68}, "lowest_mixture_of_other_formulas": [{"formula": "NbPt2", "space_group": "Immm", "share_of_atoms": 0.75, "formation_energy_eV_per_atom": -0.77, "structure_is_from": "the Materials Project"}, {"formula": "Cu", "share_of_atoms": 0.25}], "energy_above_that_mixture_meV_per_atom": 71}, "structure": {"cell": {"a": 2.84, "c": 7.355}, "sites": [["Nb", "1a", 0, 0, 0], ["Pt", "2h", 0.5, 0.5, 0.2631], ["Cu", "1b", 0, 0, 0.5]], "relaxed_in": "r²SCAN", "before_relaxation": {"source": "a calculated one from the Alexandria database", "space_group": "P4/mmm", "cell": {"a": 2.872, "c": 7.408}, "sites": [["Nb", "1a", 0, 0, 0], ["Pt", "2h", 0.5, 0.5, 0.2619], ["Cu", "1b", 0, 0, 0.5]]}}, "notes_on_the_results": {"notes": ["The crystal lies 98 meV per atom above another structure of this formula, one from OQMD in space group Pmmn. That structure has a formation energy of −0.605 eV per atom and 14.9 Å³ per atom, and is listed with 8 atoms in its primitive cell. On its own mesh of k-points, that structure's gap is zero in r²SCAN.", "This is the lowest state found from seven collinear starts. The list's distances and energies, per Nb, are from rougher runs with fewer k-points, on the structure relaxed from parallel spins. With the two compared states relaxed and with the full k-points, the lowest of them loses its moments."]}, "run_times": {"relaxation_and_ground_state": ["The learned potential PET-MAD, first guess at the structure, which DFT may not use (4 atoms): 14 s on 4 vCPUs (AMD EPYC).", "Our DFT code, r²SCAN single point, 9 runs: from 7 s (4 atoms, 576 k-points, light settings) to 50 s (8 atoms, 288 k-points, spin-polarised, light settings) on 4 vCPUs (Intel Xeon), summing to 2.8 min.", "Our DFT code, r²SCAN relaxation (4 atoms, 600 k-points, 5 steps): 16 s on 4 vCPUs (Intel Xeon).", "Our DFT code, r²SCAN relaxation, 4 runs (4 atoms, 3,468 k-points): from 7 s (6 steps) to 24 s (spin-polarised, 5 steps) on 16 vCPUs, summing to 49 s.", "Our DFT code, r²SCAN single point with band energies (4 atoms, 726 k-points, bands at 333 k-points): 12 s on 4 vCPUs (Intel Xeon).", "Our DFT code, r²SCAN single point with density of states (4 atoms, 2,250 k-points): 25 s on 4 vCPUs (Intel Xeon).", "Our DFT code, r²SCAN+SOC single point with density of states (4 atoms, 2,250 k-points): 20 s on 16 vCPUs (Intel Xeon).", "Together these used 34 vCPU-minutes."]}}